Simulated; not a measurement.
{"formula": "Mg3Al2Si3O12", "space_group": "Ia-3d", "property": "the electronic and static permittivities, Born charges and optical vibrations at Γ", "method": {"name": "the dielectric response, starting from the crystal as relaxed in HSE06", "program": "our DFT code", "run_in": "HSE06", "as_run": ["Our DFT code calculated the response to a field and the vibrations at Γ by perturbation theory in HSE06, for the relaxed crystal. The force constants come from a coarser k-mesh than usual, and are corrected by the change that r²SCAN shows between the two."], "by_quantity": ["birefringence: HSE06, of the electrons alone, at long wavelengths; in size", "refractive index: HSE06, of the electrons alone, at long wavelengths"], "in_general": "Perturbation theory gives the electronic permittivity and, except in most magnets, the Born charges. Where it can't take the ground state's functional, another stands in. Harmonic vibrations give the ions' part. Against measurements, r²SCAN's electronic permittivity was typically 5% off (HSE06's 2%), at worst 31% high or 66% low, and the top frequency 3%. Across 120 crystals, r²SCAN's static permittivity was typically 4% off below 20, and 21% above. Our DFT code gives the electrons' response and force constants. A repeat uses VASP. Our own scripts take slopes where runs give only forces or Berry phases, impose symmetry and sum rules, find the modes, and apply Gonze and Lee's formulas."}, "notes": ["Our DFT code calculated the response to a field and the vibrations at Γ by perturbation theory in HSE06, for the relaxed crystal. The force constants come from a coarser k-mesh than usual, and are corrected by the change that r²SCAN shows between the two."], "structure": {"cell": {"a": 11.446}, "sites": [["Mg", "24c", 0.125, 0, 0.25], ["Al", "16a", 0, 0, 0], ["Si", "24d", 0.375, 0, 0.25], ["O", "96h", 0.0328, 0.5503, 0.3466]], "relaxed_in": "HSE06", "starting_structure": "a measured one from the Crystallography Open Database"}, "values": {"electronic_permittivity": 2.88, "static_permittivity": 14.2, "refractive_index": 1.697, "birefringence": 0, "lowest_optical_vibration_at_Γ_in_cm⁻¹": 106, "highest_vibration_at_Γ_without_the_longitudinal_shift_in_cm⁻¹": 1075, "highest_vibration_at_Γ_with_the_longitudinal_shift_in_cm⁻¹": 1075}, "notes_on_the_results": {"notes": ["Electronic permittivity ε∞, with the ions held: 2.88. Well below the gap and above the vibrations, the mean gives a refractive index of 1.697.", "Born charges in e, as means over directions: Mg +2.27 (principal values +1.99, +2.41 and +2.42), Al +3.11 (principal values +2.75, +3.30 and +3.30), Si +3.10, O −1.86 (principal values −2.40, −1.62 and −1.57).", "Static permittivity, with the ions free and the cell held: 14.2. Of the 11.3 that the ions add to the mean, 4.61 comes from the vibration at 119 cm⁻¹ (kinetic energy 77% Mg and 11% O), 2.18 from that at 186 cm⁻¹ (79% Mg and 13% O) and 1.25 from that at 455 cm⁻¹ (60% Al and 35% O). The polar vibrations' mean frequency, weighted by what each adds and taken over inverse squares, is 165 cm⁻¹.", "Optical vibrations at Γ, without the longitudinal shift, run from 106 to 1075 cm⁻¹, and number 237. The lowest one's kinetic energy is 80% Mg and 18% O, and the highest one's 62% O and 37% Si. With the field that a long polar wave brings, the polar vibrations reach 1064 cm⁻¹ at most, so the highest frequency is still the 1075 of one that isn't polar."]}, "run_times": {"this_calculation": ["Our DFT code, HSE06 DFPT Γ-point phonons with their ground state (80 atoms, 2×2×2 k-mesh): 9.8 min on 32 vCPUs (Intel Xeon).", "Our DFT code, r²SCAN DFPT Γ-point phonons with their ground state, 2 runs (80 atoms): 75 s (2×2×2 k-mesh) and 2.5 min (3×3×3 k-mesh) on 16 vCPUs (AMD EPYC).", "Our DFT code, HSE06 single point (80 atoms, 2×2×2 k-mesh): 36 s on 16 vCPUs (Intel Xeon).", "Our DFT code, HSE06 DFPT permittivity and Born charges with their ground state (80 atoms, 2×2×2 k-mesh): 7.8 min on 32 vCPUs (Intel Xeon).", "Together these used 11 vCPU-hours."]}}